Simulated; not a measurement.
{"formula": "PaOTeI", "space_group": "R3m", "property": "refractive index and optical absorption", "method": {"name": "r²SCAN+rVV10 by independent particles, moved to HSE06's gap, without excitons, local fields, phonons or spin–orbit coupling", "program": "dft", "known_error": "In our tests on 54 crystals with direct gaps over 1.2 eV, it missed the refractive index measured below the gap by 3% on average, while Abbe numbers were about a quarter too high, and absorption near the edge was often only half the measured."}, "notes": ["The onsets share the error of HSE06's gap. In our three tests on gaps that end in an empty f level, HSE06 without spin–orbit coupling lay 0 to 1.1 eV above the measured optical gap.", "The remaining notes are on the crystal's structure and ground state.", "Few compounds of Pa have been made, so a missing competing phase is likelier than usual.", "The ground state's two gaps alone don't show whether spin–orbit coupling has inverted the bands.", "Where empty 5f levels set the gap, that in r²SCAN+rVV10 can be far narrower than a hybrid functional's, and we haven't tested it against measurement.", "With spin–orbit coupling a gap in r²SCAN+rVV10 is usually too narrow, unless the bands are inverted, so it needn't be nearer the real one than the gap without."], "caution": "Some of these results are doubtful; see the notes after them.", "values": {"refractive_index_at_long_wavelengths": 3.48, "electronic_permittivity": 12.1, "refractive_index_at_589_nm": 3.29, "refractive_index_at_589_nm_by_polarisation": {"across c": 3.25, "along c": 3.45}, "birefringence_at_long_wavelengths": 0.153, "birefringence_at_589_nm": 0.201, "abbe_number": null, "onset_of_direct_absorption_at_1_per_μm_eV": 0.87, "onset_above_band_gap_eV": 0.1, "onset_of_direct_absorption_at_10_per_μm_eV": 1.26, "direct_absorption_at_589_nm_per_μm": 35, "efficiency_of_an_ideal_solar_cell_0.5_μm_thick_by_direct_absorption_percent": 23.7}, "structure": {"cell": {"a": 3.914, "c": 23.597}, "sites": [["Pa", "3a", 0, 0, 0], ["O", "3a", 0, 0, 0.3273], ["Te", "3a", 0, 0, 0.7566], ["I", "3a", 0, 0, 0.5642]], "relaxed_in": "r²SCAN+rVV10", "starting_structure": "a calculated one from the Alexandria database"}, "ground_state": {"method": "r²SCAN+rVV10", "program": "dft", "energy_above_hull_meV_per_atom": 11, "magnetic_order": "none"}, "notes_on_the_results": {"notes": ["Every transition is moved up by 0.35 eV, which makes the least direct gap 0.77 eV, as in HSE06. That is also its band gap.", "The transition across r²SCAN+rVV10's least direct gap, at Γ, is forbidden or nearly so: its Kane energy 2|p|²/m is under 0.01 eV. No transition at that point up to 3.0 eV higher has a mean Kane energy of 1 eV.", "The polarisations' onsets lie close together: their spread, from where one reaches 1 per μm to where all do, is 0.05 eV.", "Up to 8 eV, the mean ε₂, smoothed by 0.1 eV, has peaks of 11 at 2.1 eV and 6.8 at 7.1 eV.", "Light of 589 nm lies above the direct gap, so the index there is the real part of a complex one, which we haven't tested and which can change fast with the wavelength. The mean index doesn't rise from 656 nm to 486, where it is 3.62 and 2.83, so it has no Abbe number.", "Sunlight (AM1.5G) offers 56.4 mA/cm² above the band gap of 0.77 eV, of which a film 500 nm thick on a mirror, with no reflection at its front, absorbs 52.8. With only the radiative loss of a perfect absorber with that gap, a film's efficiency would be 23.7%.", "Local fields would lower the index and the absorption most for light polarised perpendicular to its layers. In our tests on four layered semiconductors, that index less the one within the layers was 0.2 to 0.6 too high, so a large birefringence may be half the real one, and a small one many times too small or of the wrong sign. If p, d or f levels of Pa, Te and I form a band edge, spin–orbit coupling mixes them, which can brighten a weak or forbidden transition, though not one that parity forbids. r²SCAN+rVV10 misplaces the f levels of Pa, so the transitions from or to them are unreliable.", "Where absorption is strong near so narrow a direct gap, a small error in that gap changes the index greatly, even at long wavelengths. So the index, the permittivity and any birefringence may be far off.", "Spin–orbit coupling, which is left out, narrows the least direct gap by 0.16 eV, and may move the onsets by as much.", "Spin–orbit coupling may invert these bands, which would make this spectrum's edge false."]}, "run_times": {"this_property": ["HSE06 single point with band energies (4 atoms, 196 k-points, bands at 4 k-points): 67 s on 16 vCPUs (Intel Xeon).", "HSE06 single point (4 atoms, 196 k-points): 74 s on 16 vCPUs (Intel Xeon).", "r²SCAN+rVV10 single point with independent-particle optics (4 atoms, 432 k-points, 58 bands, k·p interpolation between the k-points): 40 s on 4 vCPUs (Intel Xeon).", "r²SCAN+rVV10 single point with independent-particle optics (4 atoms, 432 k-points, 1 k-point for the optics, 18 empty bands): 38 s on 4 vCPUs (Intel Xeon).", "Together these used 43 vCPU-minutes."]}}